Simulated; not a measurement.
{"formula": "NaF", "space_group": "Fm-3m", "property": "sound speeds, the Debye temperature, and rough estimates of the thermal conductivity", "method": {"name": "Christoffel's equation for sound, starting from the crystal as relaxed in OFR2", "program": "VASP 6.6.1", "run_in": "OFR2", "by_quantity": ["Debye temperature, longitudinal speed of sound, transverse speed of sound: OFR2, from the elastic constants"], "in_general": "The elastic constants, from strained cells in the ground state's own method, give the speeds and the Debye temperature. Cahill's model gives the conductivity of a glass, and Slack's formula a rough one for the crystal, with no scattering calculated and the anharmonicity guessed from Poisson's ratio. In our test on 51 measured crystals, with r²SCAN's elastic constants, Slack's was typically off by a factor of 2.6, either way. The ground state's own program gives the stresses. Our own scripts fit the elastic constants to them, and apply the published formulas."}, "values": {"longitudinal_sound_speed_of_a_polycrystal_in_km/s": 5.93, "shear_sound_speed_of_a_polycrystal_in_km/s": 3.52, "Debye_mean_of_the_sound_speeds_in_km/s": 3.87, "highest_sound_speed_in_any_direction_in_km/s": 6.43, "lowest_sound_speed_in_any_direction_in_km/s": 3.16, "acoustic_impedance_of_a_polycrystal_in_MRayl": 17.1, "Debye_temperature_from_the_elastic_constants_in_K": 502, "least_lattice_thermal_conductivity_at_300_K_by_Cahill's_model_in_W/(m_K)": 1.16, "lattice_thermal_conductivity_at_300_K_by_Slack's_formula_in_W/(m_K)": 21.2}, "structure": {"cell": {"a": 4.592}, "sites": [["Na", "4a", 0, 0, 0], ["F", "4b", 0.5, 0.5, 0.5]], "relaxed_in": "OFR2", "starting_structure": "a measured one from the Crystallography Open Database"}, "notes_on_the_results": {"notes": ["Sound, from the elastic constants by VASP's OFR2: in a polycrystal 5.93 km/s lengthwise and 3.52 in shear, from a bulk modulus of 53.8 GPa, a shear modulus of 35.7 GPa and a density of 2.88 g/cm³. Its acoustic impedance is 17.1 MRayl.", "The three waves' speeds in km/s are 6.43, 3.16 and 3.16 along a. Over all directions they range from 3.16 to 6.43.", "Debye temperature: 502 K, from a mean speed of 3.87 km/s, which is over the single crystal's directions and weights the slowest waves most.", "Cahill's model gives 1.16 W/(m K) at 300 K for the conductivity that its lattice would have as a glass, which is roughly the least that it could have.", "Slack's formula gives 21 W/(m K) at 300 K, for 2 atoms in the primitive cell and a Grüneisen parameter of 1.40, which is only guessed from Poisson's ratio, 0.23. No scattering of phonons was calculated."]}, "run_times": {"this_calculation": ["The learned potential PET-OMat, finite-difference Hessian to precondition DFT's relaxation, 2 runs (2 atoms): 1 s each on 4 vCPUs (AMD EPYC).", "VASP, OFR2 relaxation in a fixed cell for the elastic constants, 2 runs (2 atoms, 9×9×9 k-mesh, 1 step): 28 to 29 s each on 4 vCPUs (AMD EPYC).", "Together these used 3.9 vCPU-minutes."]}}